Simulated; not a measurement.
{"formula": "SrCaS2", "space_group": "P6_3/mmc", "property": "effective masses", "method": {"name": "r²SCAN+rVV10 without spin–orbit coupling or phonons, as the bare bands' conductivity masses, averaged over each edge's carriers at 300 K", "program": "The DFT code and BoltzTraP2 26.3.1", "known_error": "In our tests against HSE06 with spin–orbit coupling, r²SCAN's mean masses were 8% off for the electrons of 12 semiconductors and 13% off for the holes of nine, which were mostly too light."}, "notes": ["A carrier's mass is the harmonic mean over directions.", "The distance to the next band is the least at one k-point, among the states within 0.1 eV of the edge.", "The remaining notes are on the crystal's structure and ground state.", "The gap in r²SCAN+rVV10 is typically 20 to 30% too narrow, by our tests."], "caution": "The crystal's structure or ground state is in some doubt; see the notes after the results.", "structure": {"cell": {"a": 4.08, "c": 13.842}, "sites": [["Sr", "2c", "1/3", "2/3", 0.25], ["Ca", "2a", 0, 0, 0], ["S", "4f", "1/3", "2/3", 0.6166]], "relaxed_in": "r²SCAN+rVV10", "starting_structure": "a calculated one from the Alexandria database"}, "values": {"electron_mass_mₑ": 0.52, "electron_masses_by_direction_mₑ": {"in the ab plane": 0.57, "along c": 0.45}, "electron_density_of_states_mass_mₑ": 1.2, "effective_density_of_conduction_states_at_300_K_per_cm3": 3.3e+19, "conduction_bottom_at": "M", "distance_to_the_next_conduction_band_eV": 0.71, "hole_mass_mₑ": 0.66, "hole_masses_by_direction_mₑ": {"in the ab plane": 2.3, "along c": 0.27}, "hole_density_of_states_mass_mₑ": 1.1, "effective_density_of_valence_states_at_300_K_per_cm3": 2.8e+19, "valence_top_at": "Γ", "distance_to_the_next_valence_band_eV": 0.25}, "ground_state": {"method": "r²SCAN+rVV10", "program": "dft", "energy_above_hull_meV_per_atom": 63, "magnetic_order": "none"}, "notes_on_the_results": {"notes": ["The remaining notes are on the crystal's structure and ground state.", "Another structure of this formula, one from Alexandria in space group R-3m, lies 50 meV per atom below the crystal."]}, "run_times": {"this_property": ["r²SCAN+rVV10 single point with band energies (8 atoms, 72 k-points, bands at 28 k-points): 11 s on 4 vCPUs (AMD EPYC).", "r²SCAN+rVV10 single point with band energies, 5 runs (8 atoms, 72 k-points): from 5 s (bands at 103 k-points) to 7 s (bands at 320 k-points) on 16 vCPUs (AMD EPYC), summing to 33 s.", "BoltzTraP2, band interpolation and Boltzmann transport (8 atoms, 7 bands, 474 irreducible k-points): 28 s on 4 vCPUs (AMD EPYC).", "Together these used 11 vCPU-minutes."]}}